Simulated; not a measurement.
{"formula": "LiBi3O4I2", "space_group": "Amm2", "property": "band gap", "method": {"name": "HSE06, without phonons or spin–orbit coupling, but for the values that name the coupling", "program": "dft", "known_error": "In our tests on 56 compounds of Tl, Pb or Bi, HSE06 without spin–orbit coupling missed the measured gap by 0.5 eV on average, and was usually too wide."}, "notes": ["The change that spin–orbit coupling makes to the gap is from HSE06 made self-consistent with it.", "In our tests on 16 gaps under 4 eV, HSE06 with the coupling was 0.2 eV narrower than measured on average, and it can be 1 eV narrower in an ionic crystal.", "Coordinates of k are in the reciprocal axes of the conventional cell."], "caution": "The crystal's structure or ground state is in some doubt; see the notes after the results.", "values": {"band_gap_eV": 2.68, "gap_type": "indirect", "valence_top_at": "zone-boundary point k = (0.5, 0.5, 0.5)", "conduction_bottom_at": "zone-boundary point k = (0, 0, 1)", "least_direct_gap_eV": 3.17, "least_direct_gap_at": "zone-boundary point k = (0, 0, 1)", "band_gap_with_spin_orbit_eV": 1.94, "least_direct_gap_with_spin_orbit_eV": 2.22}, "structure": {"cell": {"a": 5.593, "b": 5.601, "c": 13.442}, "sites": [["Li", "2a", 0, 0, 0], ["Bi", "2a", 0, 0, 0.3727], ["Bi", "2b", 0.5, 0, 0.5403], ["Bi", "2b", 0.5, 0, 0.8749], ["O", "8f", 0.2536, 0.2456, 0.456], ["I", "2a", 0, 0, 0.7148], ["I", "2b", 0.5, 0, 0.2056]], "relaxed_in": "r²SCAN", "starting_structure": "a calculated one from the Materials Project"}, "ground_state": {"method": "r²SCAN", "program": "dft", "energy_above_hull_meV_per_atom": 0, "band_gap_eV": 2.25, "band_gap_with_spin_orbit_eV": 1.53, "magnetic_order": "none"}, "notes_on_the_results": {"notes": ["The remaining notes are on the crystal's structure and ground state.", "The competing phase LiI in space group P6_3mc has its ions in tetrahedra, and isn't the usual form, which is rock salt."]}, "run_times": {"this_property": ["HSE06 single point with band energies, 2 runs (10 atoms): 15 s (48 k-points, bands at 1 k-point) and 19 s (3×3×3 k-mesh, bands at 4 k-points) on 16 vCPUs.", "HSE06+SOC single point with band energies (10 atoms, 3×3×3 k-mesh, bands at 4 k-points): 95 s on 16 vCPUs (Intel Xeon).", "Together these used 34 vCPU-minutes."]}}